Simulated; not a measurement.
{"formula": "CaIrCu", "space_group": "Imma", "property": "orbital make-up of the electronic states", "method": {"name": "r²SCAN, with Löwdin's projections of the states", "program": "our DFT code", "known_error": "In our tests on 61 crystals, our DFT code and VASP agreed within 0.05 eV on a centre and 1 point on a share nine times in ten, but another choice of orbitals often changes a share by 10 to 60% of itself, and typically moves a centre by 0.1 eV, or by 0.3 for an early metal's d and 0.7 for a metal's p."}, "notes": ["Our DFT code projects the states on free atoms' orbitals, made orthogonal by Löwdin's method, and our own script averages over energy, so counts and shares are approximate.", "A shell's centre is the mean energy of the middle 80% of its filled states, over all its element's atoms, and its marks are the means around their 10% and 90% points. Its count includes its share of the bonds, so a formally empty shell has one too.", "Energies are from the Fermi level, and states are counted down to −12 eV. A shell may have gaps between its marks, so its centre is a mean and needn't be a level. Weight in a distant band can pull a mark far out, and the centre too.", "Densities of states are of both spins, and are converged to about 5%, except beside narrow peaks and in dips. Those at the Fermi level are averaged over about 0.1 eV, so beside a steep edge they take in its tail.", "The rest of the states lies in shells that aren't named, such as most elements' outer s, or in no orbital, as between the atoms. Most metals' empty p shells aren't projected on, so their neighbours' counts and shares take in part of that weight.", "The empty d shell of Ca is projected on for the shares, and not for the counts.", "The d shell of Ca is wide enough to take in part of the neighbours' states, so its weight at the Fermi level can be too high.", "These states are calculated without spin–orbit coupling, which would split Ir 5d.", "The remaining notes are on the crystal's structure and ground state.", "The magnetic orders were compared without spin–orbit coupling, which is strong on Ir, and can change which is lowest."], "caution": "The crystal's structure or ground state is in some doubt; see the notes after the results.", "values": {"filled_shells": {"Ir 5d": {"electrons_per_atom": 8.4, "centre_eV": -2.74, "lower_mark_eV": -4.7, "upper_mark_eV": -1.0}, "Cu 3d": {"electrons_per_atom": 9.8, "centre_eV": -3.18, "lower_mark_eV": -4.2, "upper_mark_eV": -1.9}}, "states_at_the_fermi_level_per_eV_per_atom": 0.57, "mean_states_per_eV_per_atom_in_ranges_from_the_fermi_level": {"−1.5 to 0 eV": 0.58, "−0.3 to 0 eV": 0.49, "0 to 0.3 eV": 0.65, "0 to 1.5 eV": 0.51}, "shares_at_the_fermi_level_percent": {"Ir 5d": 47, "Ca 3d": 16, "Cu 3d": 8, "the rest": 29}, "states_at_the_fermi_level_per_eV_per_atom_of_its_element": {"Ca 3d": 0.28, "Ir 5d": 0.81, "Cu 3d": 0.14}}, "structure": {"cell": {"a": 5.209, "b": 5.264, "c": 7.473}, "sites": [["Ca", "4e", 0, 0.25, 0.6301], ["Ir", "4a", 0, 0, 0], ["Cu", "4c", 0.25, 0.25, 0.25]], "relaxed_in": "r²SCAN", "starting_structure": "a calculated one from the Alexandria database"}, "ground_state": {"method": "r²SCAN", "program": "our DFT code", "energy_above_hull_meV_per_atom": 0, "magnetic_order": "ferromagnetic"}, "notes_on_the_results": {"notes": ["Within 1.5 eV of the Fermi level the density of states, per eV and atom and averaged over about 0.1 eV, is highest (1.55) at the lower end of that range. Within 1.5 eV of the Fermi level it is lowest (0.35) at −0.50 eV.", "The remaining notes are on the crystal's structure and ground state.", "DFT often gives a metal weak moments that the real one lacks, so this one's may not be real.", "Spin–orbit coupling takes the ground state's largest spin moment from 0.34 to 0.22 μB."]}, "run_times": {"this_property": ["Our DFT code, r²SCAN single point with density of states, 2 runs (6 atoms, 10×10×10 k-mesh, 18×18×18 k-mesh for the density of states, spin-polarised): 56 s each on 16 vCPUs (AMD EPYC).", "Of these, the runs added for the analysis of the shells (methods run: r²SCAN) used 15 vCPU-minutes.", "Of these, the runs added for the analysis of the Fermi level (methods run: r²SCAN) used 15 vCPU-minutes.", "A calculation may also rest on runs that weren't added for it."]}}